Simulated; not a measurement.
{"formula": "NiZr2S4", "space_group": "Cm", "property": "second-order optical susceptibility", "method": {"name": "r²SCAN perturbation theory to third order, for the electrons at low frequency with the ions held", "program": "The DFT code, with our own scripts for the figures over directions", "known_error": "The error of these figures isn't known, since our tests against measurement counted no such run."}, "notes": ["The response has local fields but no excitons, and keeps r²SCAN's own gap, which is about 0.2 eV on its k-mesh, though a mesh can miss the band edges."], "caution": "Some of these results are doubtful; see the notes after them.", "structure": {"cell": {"a": 13.239, "b": 3.687, "c": 6.316, "beta": 118.49}, "sites": [["Ni", "2a", 0, 0, 0], ["Zr", "2a", 0.1767, 0, 0.8499], ["Zr", "2a", 0.6725, 0, 0.3342], ["S", "2a", 0.0494, 0, 0.3883], ["S", "2a", 0.3019, 0, 0.3035], ["S", "2a", 0.5443, 0, 0.8753], ["S", "2a", 0.8029, 0, 0.807]], "relaxed_in": "r²SCAN", "starting_structure": "a calculated one from the Materials Project"}, "values": {"powder_d_pm_per_V": null, "largest_d_with_pump_and_harmonic_polarised_alike_pm_per_V": null}, "ground_state": {"method": "r²SCAN", "program": "dft", "energy_above_hull_meV_per_atom": 0, "magnetic_order": "none"}, "notes_on_the_results": {"notes": ["This run failed a check, so its figures are only in these notes, as calculated, and aren't given as values. In r²SCAN the gap is only 0.18 eV, under our limit of 0.3 eV, below which a response of third order may be far off. In r²SCAN the least direct gap is only 0.18 eV, under our limit of 0.7 eV, below which a response of third order depends strongly on the gap, and may not be converged.", "d = χ⁽²⁾/2 in pm/V, with x along a, y along b and z normal to both: d₃₃ = −423, d₁₁ = −412, d₁₃ = +223, d₁₂ = −213, d₃₁ = −180, d₃₂ = +59.9, and symmetry gives the rest.", "Kurtz and Perry's root mean square over orientations, as for a powder, is 341 pm/V. With the pump and its harmonic polarised alike, d reaches 603 pm/V, at θ = 24° from z and φ = 180° from x.", "The electrons' refractive index at low frequency is 3.768 for light polarised at θ = 45° from z and φ = 0° from x; 3.977 at θ = 45° from z and φ = 180° from x; 4.098 along b (x lies along a, and z is normal to a and b). Miller's ratio, the powder's d over the cube of the mean susceptibility of 14.6, is 0.110 pm/V. The run bounds its own numerical error at 5.01 pm/V in an entry of d.", "The remaining notes are on the crystal's structure and ground state.", "In r²SCAN, a gap as narrow as this crystal's is often half the real one, or less."]}, "run_times": {"this_property": ["r²SCAN DFPT Raman tensors and χ⁽²⁾ with their ground state (7 atoms, 144 k-points, 1,008-point k-mesh for the density and further k-points of its own for the field's response): 15 min on 16 vCPUs (Intel Xeon)."]}}